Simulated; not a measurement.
{"formula": "AgCuSnTe3", "space_group": "P2_1/m", "property": "surface energy and work function", "of": {"face": "(1 0 0)", "terminations": ["half a plane of Te, with half a plane of Ag at 0.37 Å and Te at 1.25 Å beneath it as cut", "half a plane of Ag, with half a plane of Te at 0.37 Å and Te at 1.97 Å beneath it as cut"]}, "method": {"name": "r²SCAN+rVV10 on a slab", "program": "dft"}, "notes": ["The cut isn't flat, but goes round some atoms.", "The cut breaks 9.3 Ag–Te (2.89 to 2.94 Å) and 2.6 Sn–Te (3.06 Å) bonds per nm², besides 1.3 Te–Te (3.43 Å) contacts, for the two new faces together.", "The slab's two sides differ, so its energy and stress are their means, and any pair of numbers is in the order of the terminations.", "The slab is bare and stoichiometric. A learned potential (PET-OMat) chose its cut and starting positions, from which r²SCAN+rVV10 relaxed it, with its middle held.", "The values leave out spin–orbit coupling."], "caution": "Some of these results are doubtful; see the notes after them.", "values": {"mean_surface_energy_J_per_m2": null, "work_function_eV": null}, "structure": {"cell": {"a": 8.3, "b": 4.295, "c": 8.791, "beta": 85.86}, "sites": [["Ag", "2e", 0.1413, 0.25, 0.3345], ["Cu", "2e", 0.5786, 0.25, 0.9912], ["Sn", "2e", 0.6427, 0.25, 0.3208], ["Te", "2e", 0.0969, 0.25, 0.6611], ["Te", "2e", 0.2484, 0.25, 1.0138], ["Te", "2e", 0.6167, 0.25, 0.6632]], "relaxed_in": "r²SCAN+rVV10", "starting_structure": "a calculated one from the Alexandria database", "slab": {"atoms": 48, "thickness_A": 16.6, "surface_cell": {"a": 8.59, "b": 9.78, "gamma": 64.0}}}, "ground_state": {"method": "r²SCAN+rVV10", "program": "dft", "energy_above_hull_meV_per_atom": 84, "magnetic_order": "none"}, "notes_on_the_results": {"notes": ["More than 3.5 Å below the face, neighbouring atoms move 0.6 Å against each other as the slab relaxes, so it may no longer be a piece of this crystal. So its figures are unreliable, and none is given as a value."], "on_the_method": {"known_error": "None applies, since it gives no value."}}, "run_times": {"this_property": ["The learned potential PET-OMat, first guess at the structure, which DFT may not use (12 atoms): 10 s on 4 vCPUs (Intel Xeon).", "The learned potential PET-OMat, screening and relaxations of candidate slabs, 3 runs (at most 112 atoms): from 54 s (1 face) to 6.9 min (14 faces) on 16 vCPUs, summing to 9.2 min.", "r²SCAN+rVV10 relaxation in a fixed cell, 2 runs (24 atoms, 45 k-points, cell with vacuum): 6 s (11 steps) and 8 s (10 steps) on one H100 GPU.", "r²SCAN+rVV10 relaxation in a fixed cell (48 atoms, 25 k-points, cell with vacuum, 12 steps): 5.7 min on 16 vCPUs (AMD EPYC).", "r²SCAN+rVV10 single point, 2 runs (cell with vacuum): 5 s (24 atoms, 91 k-points) and 7 s (48 atoms, 49 k-points) on one H100 GPU.", "r²SCAN+rVV10 single point, 4 runs: from 30 s (12 atoms, 715 k-points) to 80 s (24 atoms, 392 k-points) on 16 vCPUs (AMD EPYC), summing to 3.3 min.", "r²SCAN+rVV10 relaxation in a fixed cell, 4 runs (24 atoms, cell with vacuum): from 61 s (45 k-points, 6 steps) to 2.6 min (36 k-points, 15 steps) on 16 vCPUs (AMD EPYC), summing to 6.8 min.", "r²SCAN+rVV10 single point, 5 runs: from 30 s (12 atoms, 728 k-points) to 53 s (24 atoms, 91 k-points, cell with vacuum) on 16 vCPUs (AMD EPYC), summing to 3.5 min.", "Together these used 7.6 vCPU-hours and 27 s of an H100.", "These runs were for 7 cuts of its faces together."]}}